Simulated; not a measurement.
{"formula": "C16H11FO4", "space_group": "P-1", "property": "effective masses", "method": {"name": "r²SCAN+rVV10 without spin–orbit coupling or phonons, as the bare bands' conductivity masses, averaged over each edge's carriers at 300 K", "program": "The DFT code and BoltzTraP2 26.3.1"}, "notes": ["A carrier's mass is the harmonic mean over directions.", "The distance to the next band is the least at one k-point, among the states within 0.1 eV of the edge.", "A density-of-states mass gives the effective density of states at 300 K, and can lie under the conductivity mass where a band isn't parabolic.", "Coordinates of k are in the reciprocal axes of the conventional cell.", "The remaining notes are on the crystal's structure and ground state.", "In a crystal of molecules, the gap in r²SCAN+rVV10 was typically 35 to 45% narrower than by G₀W₀ in our tests."], "structure": {"cell": {"a": 5.65, "b": 7.992, "c": 13.597, "alpha": 98.53, "beta": 91.01, "gamma": 90.01}, "sites": [["C", "2i", 0.0228, 0.2989, 0.4012], ["C", "2i", 0.029, 0.5183, 0.7546], ["C", "2i", 0.0457, 0.4112, 0.8345], ["C", "2i", 0.103, 0.7192, 0.1575], ["C", "2i", 0.1751, 0.3864, 0.2551], ["C", "2i", 0.1836, 0.6107, 0.6067], ["C", "2i", 0.2019, 0.2932, 0.333], ["C", "2i", 0.2095, 0.5209, 0.6861], ["C", "2i", 0.2347, 0.4523, 0.91], ["C", "2i", 0.2829, 0.7935, 0.2273], ["C", "2i", 0.2936, 0.7807, 0.3303], ["C", "2i", 0.3029, 0.9665, 0.8949], ["C", "2i", 0.3365, 0.06, 0.6456], ["C", "2i", 0.3524, 0.0409, 0.7443], ["C", "2i", 0.4603, 0.8919, 0.1947], ["C", "2i", 0.4762, 0.8524, 0.391], ["H", "2i", 0.0864, 0.7764, 0.0901], ["H", "2i", 0.1539, 0.7145, 0.3619], ["H", "2i", 0.189, 0.0104, 0.5985], ["H", "2i", 0.1817, 1.0291, 0.9503], ["H", "2i", 0.3164, 0.3873, 0.2023], ["H", "2i", 0.3191, 0.6095, 0.5511], ["H", "2i", 0.3577, 0.2169, 0.3409], ["H", "2i", 0.3685, 0.4476, 0.6929], ["H", "2i", 0.3826, 0.3967, 0.027], ["H", "2i", 0.3479, 0.8389, 0.9079], ["H", "2i", 0.4785, 0.8396, 0.4692], ["O", "2i", 0.1995, 0.9599, 0.7976], ["O", "2i", 0.2377, 0.3633, 0.9844], ["O", "2i", 0.3846, 0.563, 0.9035], ["O", "2i", 0.4844, 0.9327, 0.102], ["F", "2i", 0.0497, 0.2111, 0.4785]], "relaxed_in": "r²SCAN+rVV10", "starting_structure": "a measured one from the Crystallography Open Database"}, "values": {"electron_mass_mₑ": 3.3, "electron_masses_by_direction_mₑ": {"at 8° from the normal to the bc plane": 1.2, "at 8° from b": 10, "at 2° from the normal to the ab plane": 48}, "electron_density_of_states_mass_mₑ": 4.3, "effective_density_of_conduction_states_at_300_K_per_cm3": 2.3e+20, "conduction_bottom_at": "zone-boundary point k = (0.5, 0.5, −0.5)", "distance_to_the_next_conduction_band_eV": 0.07, "hole_mass_mₑ": 10, "hole_masses_by_direction_mₑ": {"at 5° from the normal to the bc plane": 4.3, "at 4° from [01−1]": 26, "at 24° from the normal to the ac plane": 48}, "hole_density_of_states_mass_mₑ": 9.0, "effective_density_of_valence_states_at_300_K_per_cm3": 6.8e+20, "valence_top_at": "zone-boundary point k = (0.5, −0.5, 0)", "distance_to_the_next_valence_band_eV": 0.02}, "ground_state": {"method": "r²SCAN+rVV10", "program": "dft", "energy_above_hull_meV_per_atom": 268, "magnetic_order": "none"}, "notes_on_the_results": {"notes": ["The conduction band comes within 0.02 eV of its bottom at the zone-boundary point k = (0.5, −0.5, 0) too.", "The remaining notes are on the crystal's structure and ground state.", "Its volume ends 7% smaller than in the measured structure from which it began. The calculation leaves out thermal and zero-point expansion."], "on_the_method": {"known_error": "We have no test on crystals of molecules or on bands as narrow as its electrons' and holes', whose masses depend strongly on the functional, and whose real carriers often hop as small polarons."}}, "run_times": {"this_property": ["r²SCAN+rVV10 single point with band energies, 6 runs (64 atoms, 16 k-points): from 12 s (bands at 2 k-points) to 73 s (bands at 320 k-points) on 16 vCPUs (Intel Xeon), summing to 4.9 min.", "BoltzTraP2, band interpolation and Boltzmann transport (64 atoms, 5 bands, 337 irreducible k-points): 6 s on 4 vCPUs (AMD EPYC).", "Together these used 78 vCPU-minutes."]}}